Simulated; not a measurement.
{"formula": "CuAlF6", "space_group": "R-3", "property": "lattice thermal conductivity", "of": {"temperature_K": 600}, "method": {"name": "the phonons' Boltzmann equation with three-phonon, four-phonon and isotope scattering but none by spins, and wave-like tunnelling between branches, on forces from r²SCAN", "program": "The DFT code, phono3py 4.13 and FourPhonon 1.3, with our own scripts for the force constants", "known_error": "In our test of r²SCAN near 300 K on 44 crystals that are bonded in three dimensions, it lay typically 13% above single crystals' measured values and 50% above polycrystals', and one in ten was off by a factor of 2. None of those was a metal or a magnet, or held hydrogen."}, "notes": ["The crystal is taken as perfectly ordered, and any mixing of its elements on one kind of site, as in a solid solution, would usually lower the conductivity, and greatly if their masses differ widely.", "The conductivity is a mean over directions, for the perfect lattice as it is at 0 K, whether or not that survives to this temperature.", "The force constants were fitted to the forces in 170 randomly displaced supercells, with Born charges found by perturbation theory with PBEsol+U, on the crystal as relaxed in that, with a U of 7 eV on Cu.", "The forces are those of the ferromagnetic state that was calculated, at 0 K. Heat that the spins carry is left out, and so is their scattering of phonons. That scattering would lower the lattice's part, above all where the spins are disordered. In our test at 300 K, MnF₂, MnO and MnTe, and NiO and Fe₂O₃ with a U, came out at 0.7 to 1.4 times their measured conductivities, but Cr₂O₃ at 3.4 times.", "The strongest bonds set the cubic forces' share, which says little of a loosely held atom.", "The carriers' medians are weighted by the heat that each mode carries, and that of the free path needn't be the product of the other two. These medians follow whichever modes still carry the heat, so more scattering can raise them.", "Branches are counted from the lowest at each wavevector.", "The phonons' mesh has 1,089 wavevectors, and a listed mode's share of the heat is that of all its equivalent wavevectors together. The modes nearest Γ also stand for the longer waves that the mesh misses, so their shares, and those of the lowest frequencies, depend on the mesh.", "Tunnelling between branches is in the conductivity, and is left out of the shares of the heat and of the medians.", "The heat capacity and the diffusivity too are the vibrations' alone.", "Wavevectors q are in the reciprocal axes of the conventional cell.", "The remaining notes are on the crystal's structure and ground state.", "r²SCAN can choose the wrong magnetic order, or give one to a crystal that really has none."], "caution": "The crystal's structure or ground state is in some doubt; see the notes after the results.", "structure": {"cell": {"a": 4.801, "c": 12.782}, "sites": [["Cu", "3a", 0, 0, 0], ["Al", "3b", 0, 0, 0.5], ["F", "18f", 0.0078, 0.3796, 0.248]], "relaxed_in": "r²SCAN", "starting_structure": "a calculated one from the Alexandria database"}, "values": {"conductivity_W_per_m_K": 7.5, "conductivity_by_axis_W_per_m_K": {"a": 6.6, "b": 6.6, "c": 9.3}, "isotopically_pure_conductivity_W_per_m_K": 7.5, "conductivity_in_100_nm_grains_W_per_m_K": 6.1, "conductivity_by_axis_within_one_100_nm_grain_W_per_m_K": {"a": 5.4, "b": 5.4, "c": 7.4}, "frequency_below_which_heat_is_carried_in_100_nm_grains_cm-1": {"50%": 111, "90%": 321}, "percent_of_heat_by_the_lowest_three_branches_in_100_nm_grains": 74, "lattice_thermal_diffusivity_mm2_per_s": 2.1, "isochoric_heat_capacity_MJ_per_m3_K": 3.64, "heat_carriers": {"median_free_path_nm": 13, "median_speed_km_per_s": 3.7, "median_lifetime_ps": 3.2, "percent_of_heat_capacity_that_carries_half_the_heat": 1.8}, "frequency_below_which_heat_is_carried_cm-1": {"50%": 96, "90%": 277}, "percent_of_heat_by_frequency_cm-1": {"0 to 50": 22, "50 to 100": 31, "100 to 150": 24, "150 to 200": 6, "200 to 250": 5, "250 to 300": 3, "300 to 350": 2, "350 to 400": 1, "400 to 450": 3, "over 450": 3}, "percent_of_heat_by_branch": {"1": 34, "2": 29, "3": 16, "4": 1, "5": 2, "6": 1, "7 to 24": 16}, "modes_that_carry_the_most_heat": [{"branch": 2, "at": "q = (1/11, 0, 0)", "equivalent_wavevectors": 6, "frequency_cm-1": 30, "speed_km_per_s": 5.7, "lifetime_ps": 23, "percent_of_heat": 4.7}, {"branch": 1, "at": "q = (1/11, 0, 0)", "equivalent_wavevectors": 6, "frequency_cm-1": 27, "speed_km_per_s": 5.2, "lifetime_ps": 28, "percent_of_heat": 4.6}, {"branch": 2, "at": "q = (0, 1/11, 1/3)", "equivalent_wavevectors": 6, "frequency_cm-1": 41, "speed_km_per_s": 4.6, "lifetime_ps": 20, "percent_of_heat": 2.8}, {"branch": 3, "at": "q = (1/11, 0, 0)", "equivalent_wavevectors": 6, "frequency_cm-1": 43, "speed_km_per_s": 6.8, "lifetime_ps": 9.7, "percent_of_heat": 2.8}, {"branch": 1, "at": "q = (1/11, 0, 1/3)", "equivalent_wavevectors": 6, "frequency_cm-1": 34, "speed_km_per_s": 3.1, "lifetime_ps": 31, "percent_of_heat": 1.9}, {"branch": 3, "at": "q = (0, 0, 1/3)", "equivalent_wavevectors": 2, "frequency_cm-1": 56, "speed_km_per_s": 6.3, "lifetime_ps": 15, "percent_of_heat": 1.7}, {"branch": 1, "at": "q = (0, 1/11, 1/3)", "equivalent_wavevectors": 6, "frequency_cm-1": 36, "speed_km_per_s": 3.5, "lifetime_ps": 18, "percent_of_heat": 1.4}, {"branch": 3, "at": "q = (1/11, 0, 1/3)", "equivalent_wavevectors": 6, "frequency_cm-1": 70, "speed_km_per_s": 6.1, "lifetime_ps": 4.9, "percent_of_heat": 1.2}], "heat_capacity_weighted_anharmonic_linewidth_percent_of_frequency": 3.0, "cubic_forces_at_classical_thermal_displacements_percent_of_harmonic": 23, "four_phonon_percent_of_heat_carrying_phonons_scattering": 10, "tunnelling_percent_of_conductivity": 7}, "ground_state": {"method": "r²SCAN", "program": "dft", "energy_above_hull_meV_per_atom": 37, "magnetic_order": "ferromagnetic"}, "notes_on_the_results": {"notes": ["The conductivity would be 11% higher without four-phonon scattering, and 1% lower in the relaxation-time approximation.", "Our own correction for the longest sound waves, which phono3py's mesh samples poorly, gives 9% of the conductivity.", "The grains' walls are taken to scatter every phonon. The conductivity in grains includes 0.56 W/(m K) of tunnelling, which was calculated again with the walls' scattering added to the modes' widths. The values by axis within one grain include tunnelling.", "Tunnelling isn't calculated again for the mean values without four-phonon scattering and with one isotope of each element, but is held at 0.56 W/(m K).", "By the fitted force constants, the lowest optical mode at Γ is 161 cm⁻¹, with 100% of its kinetic energy on F; and the lowest mode of the waves that double the cell, at q = (0, 1/2, 1), is 109 cm⁻¹, with 48% of its kinetic energy on F, 38% on Cu and 14% on Al. A mode can be low because its atoms are heavy, so these shares needn't show which atom is held most loosely.", "A separate calculation of its harmonic spectrum, by frozen waves, found no imaginary mode at its own wavevectors.", "The remaining notes are on the crystal's structure and ground state.", "Without a U, the gap in r²SCAN of a compound with moments on an open d shell can be several times too narrow."]}, "run_times": {"this_property": ["Drawing of randomly displaced supercells: 1 s on 4 vCPUs (Intel Xeon).", "r²SCAN single point, 76 runs (spin-polarised): from 6 s (40 atoms, 9 k-points) to 27 s (40 atoms, 12 k-points) on 16 vCPUs, summing to 18 min.", "r²SCAN single point, 98 runs (spin-polarised): from 12 s (24 atoms, 9 k-points) to 50 s (32 atoms, 12 k-points) on 4 vCPUs (Intel Xeon), summing to 44 min.", "PBEsol+U single point, 2 runs (8 atoms, spin-polarised): 5 s (5×5×5 k-mesh) and 14 s (448 k-points) on 4 vCPUs (Intel Xeon).", "PBEsol+U relaxation (8 atoms, 5×5×5 k-mesh, spin-polarised, 7 steps): 17 s on 4 vCPUs (Intel Xeon).", "PBEsol+U single point with band energies, 3 runs (8 atoms, 448 k-points, spin-polarised): from 16 s (bands at 45 k-points) to 33 s (bands at 147 k-points) on 4 vCPUs (Intel Xeon), summing to 65 s.", "PBEsol+U DFPT permittivity and Born charges with their ground state (8 atoms, 6×6×6 k-mesh, further k-points of its own for the field's response, spin-polarised): 24 s on 16 vCPUs (Intel Xeon).", "phono3py and FourPhonon, phonon Boltzmann transport with three-phonon scattering and randomly sampled four-phonon processes, after a fit of force constants to given forces (8 atoms, 1,089 three-phonon q-points): 4.0 min on 16 vCPUs (AMD EPYC).", "Together these used 9.1 vCPU-hours."]}}